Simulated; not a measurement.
{"formula": "Ba2PuTcO6", "space_group": "Fm-3m", "property": "refractive index and optical absorption", "method": {"name": "r²SCAN by independent particles, moved to HSE06's gap, without excitons, local fields, phonons or spin–orbit coupling", "program": "dft", "known_error": "We have no test on magnets, and in our tests on 54 other crystals with direct gaps over 1.2 eV, it missed the refractive index measured below the gap by 3% on average."}, "notes": ["Spin–orbit coupling, which is left out, splits a partly filled f shell, and may change the gap and this spectrum markedly.", "The onsets share the error of HSE06's gap. We have no test on such magnets, and in our tests on four magnetic dioxides of actinides HSE06 missed the measured gap by 0.3 eV on average.", "The remaining notes are on the crystal's structure and ground state.", "A partly filled 5f shell has several states in r²SCAN, and a calculation can end in one that is up to 0.1 eV per atom above the lowest, with another gap and another ranking of the magnetic orders.", "r²SCAN puts the filled 5f levels of plutonium too high and the empty ones too low, so the real gap may be much wider than r²SCAN's, as it was by 1.5 to 2 eV in our tests of three dioxides.", "r²SCAN can choose the wrong magnetic order, or give one to a crystal that really has none."], "caution": "Some of these results are doubtful; see the notes after them.", "values": {"refractive_index_at_long_wavelengths": 2.26, "electronic_permittivity": 5.12, "refractive_index_at_589_nm": 2.38, "abbe_number": 10, "onset_of_direct_absorption_at_1_per_μm_eV": 2.76, "onset_above_band_gap_eV": 0.05, "onset_of_direct_absorption_at_10_per_μm_eV": 3.2, "direct_absorption_at_589_nm_per_μm": 0, "efficiency_of_an_ideal_solar_cell_0.5_μm_thick_by_direct_absorption_percent": 7.1}, "structure": {"cell": {"a": 8.44}, "sites": [["Ba", "8c", 0.25, 0.25, 0.25], ["Pu", "4a", 0, 0, 0], ["Tc", "4b", 0.5, 0.5, 0.5], ["O", "24e", 0.2612, 0, 0]], "relaxed_in": "r²SCAN", "starting_structure": "a calculated one from the Alexandria database"}, "ground_state": {"method": "r²SCAN", "program": "dft", "energy_above_hull_meV_per_atom": 6, "magnetic_order": "antiferromagnetic"}, "notes_on_the_results": {"notes": ["Every transition is moved up by 1.64 eV, which makes the least direct gap 2.76 eV, as in HSE06. The band gap in HSE06 is 2.71 eV, and without phonons nothing is absorbed between the two.", "The transition across r²SCAN's least direct gap is weak: its Kane energy 2|p|²/m is 0.03 eV, as a mean over polarisations. No transition at that point up to 3.0 eV higher has a mean Kane energy of 1 eV.", "The polarisations' onsets lie close together: their spread, from where one reaches 1 per μm to where all do, is 0.03 eV.", "Up to 10 eV, the mean ε₂, smoothed by 0.1 eV, has peaks of 4.9 at 3.7 eV, 5.3 at 6.8 eV and 4.2 at 8.0 eV.", "Sunlight (AM1.5G) offers 3.9 mA/cm² above the band gap of 2.71 eV, of which a film 500 nm thick on a mirror, with no reflection at its front, absorbs 3.2. With only the radiative loss of a perfect absorber with that gap, a film's efficiency would be 7.1%. That is as uncertain as the absorption near the edge.", "The shift exceeds the gap that it corrects, so the strength of the absorption near the edge is uncertain. Where that absorption is strong, the index is uncertain too, even at long wavelengths. In a magnet one shift for all transitions is crude, and those within an ion's own shell, which colour many such crystals, are missing. Its magnetic order, with its orbitals, has less symmetry than the given structure, and so adds to any difference between polarisations. Domains, or warmth, would average that part out. With Pu, spin–orbit coupling could lower the edge by anything from almost nothing to about 1.2 eV, and no value from this spectrum is corrected for that. If p, d or f levels of Pu form a band edge, spin–orbit coupling mixes them, which can brighten a weak or forbidden transition, though not one that parity forbids. r²SCAN misplaces the f levels of Pu, so the transitions from or to them are unreliable.", "The order of its spins splits polarisations that the given structure makes alike, so the spread of the onsets is unsure, and the birefringence may owe something to that order.", "The remaining notes are on the crystal's structure and ground state.", "The ground state's moments on plutonium are the spins alone, without the orbital moments that spin–orbit coupling brings. The real moments on plutonium, and their order, may be quite different, or they may vanish.", "In its magnetic order, a distortion strains the crystal by up to 0.2% and shifts atoms by up to 0.03 Å, which is averaged out in the structure that is given."]}, "run_times": {"this_property": ["HSE06 single point with band energies, 2 runs (20 atoms, 36 k-points, bands at 3 k-points, spin-polarised): 4.5 to 7.5 min each on 16 vCPUs.", "PBEsol+U single point, 2 runs (20 atoms, 16 k-points, spin-polarised): 20 to 24 s each on 4 vCPUs (Intel Xeon).", "PBEsol+U search for the lowest filling of the orbitals (20 atoms, 16 k-points, spin-polarised, light settings): 54 s on 4 vCPUs (Intel Xeon).", "r²SCAN single point with independent-particle optics, 2 runs (20 atoms, 32 k-points, spin-polarised): 2.8 min (1 k-point for the optics, 81 empty bands) and 63 min (117 empty bands, k·p interpolation between the k-points) on 4 vCPUs (Intel Xeon).", "Together these used 7.7 vCPU-hours."]}}